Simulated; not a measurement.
{"formula": "K6Co2O5", "space_group": "P4_2/mnm", "property": "electric field gradients and quadrupole couplings", "method": {"name": "r²SCAN+U (U = 2.3 eV on Co)", "program": "dft", "known_error": "In our tests on 74 crystals, none a known magnet or with a U, 83 quadrupole couplings lay typically 10% from the measured ones, but small ones can be far off, and in four salts with nearly degenerate d orbitals Fe's Mössbauer splittings were mostly 1.6 to 3 times too large."}, "notes": ["The gradients are for atoms at rest. Vzz is the tensor's principal value of largest size. A coupling is the size of eQVzz/h, for the isotope's tabulated quadrupole moment Q (Stone, IAEA, INDC(NDS)-0833, 2021). A site's number counts its element's sites in the structure's order.", "The gradients are those of the magnetic state, whose order, uneven filling of the orbitals or slight distortion can give a site a gradient or an asymmetry that the structure's symmetry forbids. Where it makes a site's atoms differ, the largest is given. An NQR line leaves out the hyperfine field of that order, which would split it.", "The remaining notes are on the crystal's structure and ground state.", "In our tests on oxides, the gap in r²SCAN with a U missed measured ones by 0.5 eV on average, and was about as often too wide as too narrow.", "r²SCAN+U can choose the wrong magnetic order, or give one to a crystal that really has none."], "caution": "The crystal's structure or ground state is in some doubt; see the notes after the results.", "structure": {"cell": {"a": 6.545, "c": 11.919}, "sites": [["K", "4d", 0, 0.5, 0.25], ["K", "4e", 0, 0, 0.2182], ["K", "4f", 0.3204, 0.3204, 0], ["Co", "4g", 0.2076, 0.7924, 0], ["O", "2a", 0, 0, 0], ["O", "8j", 0.2094, 0.2094, 0.3617]], "relaxed_in": "r²SCAN+U (U = 2.3 eV on Co)", "starting_structure": "a measured one from the Crystallography Open Database"}, "values": {"sites": {"K1": {"Vzz_1e21_V_per_m2": 0.37, "asymmetry": 0.0, "isotope": "39K", "quadrupole_coupling_size_MHz": 0.536, "highest_NQR_line_MHz": 0.268}, "K2": {"Vzz_1e21_V_per_m2": -4.43, "asymmetry": 0.05, "isotope": "39K", "quadrupole_coupling_size_MHz": 6.45, "highest_NQR_line_MHz": 3.23}, "K3": {"Vzz_1e21_V_per_m2": 2.45, "asymmetry": 0.03, "isotope": "39K", "quadrupole_coupling_size_MHz": 3.58, "highest_NQR_line_MHz": 1.79}, "Co": {"Vzz_1e21_V_per_m2": 5.23, "asymmetry": 0.35, "Vzz_axis": "along c", "isotope": "59Co", "quadrupole_coupling_size_MHz": 53.1, "highest_NQR_line_MHz": 11.2}, "O1": {"Vzz_1e21_V_per_m2": 5.19, "asymmetry": 0.1, "isotope": "17O", "quadrupole_coupling_size_MHz": 3.22, "highest_NQR_line_MHz": 0.963}, "O2": {"Vzz_1e21_V_per_m2": 2.35, "asymmetry": 0.39, "isotope": "17O", "quadrupole_coupling_size_MHz": 1.45, "highest_NQR_line_MHz": 0.425}}}, "ground_state": {"method": "r²SCAN+U", "program": "dft", "energy_above_hull_meV_per_atom": 0, "magnetic_order": "antiferromagnetic"}, "notes_on_the_results": {"notes": ["By Löwdin's projections, Co's d orbitals hold 7.30 electrons, and dxy + dx²−y² − (dxz + dyz)/2 − dz² is +0.69, with z along the axis of Vzz. These counts move charge from anions to cations, so they compare only between sites with like neighbours, and to about 0.03 electron. A positive imbalance makes Vzz more positive, but uneven p orbitals, which aren't counted, often outweigh it.", "The remaining notes are on the crystal's structure and ground state.", "The electrons with a U may settle in several states, and this is the lowest that a search found in this cell."]}, "run_times": {"this_property": ["r²SCAN+U single point with electric field gradients (26 atoms, 72 k-points, spin-polarised): 88 s on 16 vCPUs (AMD EPYC).", "r²SCAN+U single point (26 atoms, 72 k-points, spin-polarised): 1.7 min on 16 vCPUs (AMD EPYC).", "Together these used 50 vCPU-minutes."]}}